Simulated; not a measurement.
{"material": "amorphous SiO₂/largely crystalline HfO₂ with an oxide layer of 50% Tc and 50% Y, at 3.6×10¹⁴ cations/cm²", "family": "thinner and thicker dipole layers between amorphous silica and largely crystalline hafnia", "design": {"dopant": "Tc", "codopant": "Y", "share": 50, "cations": 4}, "added_cations_1e14_per_cm2": {"Tc": 1.81, "Y": 1.81}, "method": "Learned potentials made this structure. NEP89 quenched the two films, and PET-MAD relaxed them, and then, with every mass set to 25 u, melted the middle of the stack at 5000 K, held it at 3200 K for 4.5 ps, cooled it to 1400 K in 9 ps and then to 100 K, and relaxed it. r²SCAN at 500 eV (PAW, Γ point, dipole correction) then relaxed it for up to 12 steps, towards 0.12 eV/Å. Atoms tagged 0 stayed where the potentials put them, and those tagged 2 moved as one body. The undoped stacks' and crystalline oxides' values were calculated beforehand in the DFT code, with the same PAW files. A threshold shift is the vacuum step of a blank, which is the same stack with a layer of HfO₂, less this stack's. In trials with Tc alone, at eight cations a cell, no chain of bonds joined the silica to the hafnia in 8 of 11 cells. The shift of such a cell is that of two separate faces with the oxide between them, and not of a bonded gate stack. The blank's layer has as many cations as this one. What HSE06 adds to the blank is taken from a blank with eight. No cell was tested for whether bonds still join the silica to the hafnia.", "check_against_measurements": "At this dose the method failed its check. With La, Al and Y, mean shifts from the blank were 0.165 V off, where predicting no shift gives 0.166, though the three came out in the measured order. From the stack with no layer, which wasn't the check's zero, they were 0.05 V off. The measured values were interpolated or scaled from other doses, and the other elements and quantities are unchecked at this one. No measured shift was compared for Tc. Measured with Y alone, in other stacks: −0.14 V for 0.1 nm of its oxide, and −0.22 V for 0.7 nm (Zheng et al., IEEE Transactions on Electron Devices, 2022).", "limits": "There is no silicon channel, gate metal or fixed charge, and the layer was put at the interface by hand. The potentials have no explicit long-range electrostatics. PET-MAD's energies favour large dipoles more than r²SCAN's do, so it probably exaggerates differences between layers. The slab's free faces can set its gap. The melt's height is fixed by an assumed volume for each oxide, which the added thickness mostly repeats.", "note": "This is one small glass. Its step scatters from glass to glass by 0.6 to 1.2 V, depending on the layer, so only the mean of many is a prediction. A state's shares are as the DFT code divides it among the atoms, and another division would give other shares.", "zero_of_the_shifts": "The blank only adds HfO₂ to HfO₂, which should shift nothing, yet its vacuum step lies 0.21 ± 0.05 V from that of the stack with no layer, for an unknown cause. So the zero of these shifts is unsure by about that much, and those from the blank were mostly more negative than the measured ones.", "threshold_shift_of_all_cells_V": {"mean": -0.266, "standard_error": 0.083, "cells": 114, "mean_from_the_stack_with_no_layer": -0.044}, "r2SCAN": {"vacuum_step_hafnia_less_silica_eV": -1.102, "slab_gap_eV": 1.512, "highest_filled_state_shares": {"O": 0.95, "Si": 0.0, "Hf": 0.05, "Tc": 0.0, "Y": 0.0}, "lowest_empty_state_shares": {"O": 0.48, "Si": 0.0, "Hf": 0.03, "Tc": 0.49, "Y": 0.0}, "threshold_shift_V": -0.783, "largest_force_left_eV_per_angstrom": 0.782, "dopants": {"Tc": {"effective_coordination_number": 4.1, "oxygen_bond_angstrom": 1.76, "share_of_its_oxygens_on_Si": 0.0, "share_of_its_oxygens_on_Hf": 0.67}, "Y": {"effective_coordination_number": 5.57, "oxygen_bond_angstrom": 2.28, "share_of_its_oxygens_on_Si": 0.36, "share_of_its_oxygens_on_Hf": 0.91}}, "Si_O_Si_bridges": 43, "oxygens_on_one_Si": 10, "O_O_bonds": 0}, "structure_from_the_learned_potentials": {"cell_angstrom": [10.5, 10.5, 30.0], "elements": "O O Si O Si Si Si O O O O Si O O O O O O O Si O Si O Si O Si Si O O Si O Si O O O O O Si O O Si O Si Si O O Si O O O O Si Si O O O Si O Si O O O O O O O O Si O Si Si O Hf O O Hf O Hf O O Hf O Hf O O O O O Hf Hf O O Hf O O O O Hf O O Hf O O O O O O O Hf Hf O O O O Hf O Hf O Hf Hf O O Hf Hf Hf O O Hf O O Hf O Hf O O O O Hf O Hf O O O O O Tc Tc O Y O O O Y O O O O O", "tags": "01110001101101101001010101101101101111000100010111111011000110001001110122111111122221211221121121211211112212212122222112221121222221112211212111111111111111", "positions_angstrom": [[1.367, 3.552, 9.494], [1.563, 5.052, 11.437], [6.815, 5.002, 10.009], [9.198, 8.892, 15.779], [2.68, 0.043, 7.699], [1.785, 3.06, 7.997], [7.221, 2.867, 6.382], [5.966, 3.47, 17.939], [9.074, 9.367, 11.517], [1.906, 1.447, 7.93], [6.391, 9.188, 11.744], [4.97, 8.667, 12.259], [5.672, 4.278, 9.086], [2.6, 8.603, 14.628], [5.267, 7.351, 13.17], [3.459, 10.0, 9.045], [3.352, 2.816, 13.721], [0.466, 3.497, 7.072], [2.461, 7.602, 9.024], [1.897, 2.135, 13.653], [6.526, 1.433, 5.981], [2.47, 9.614, 13.367], [8.234, 2.994, 7.735], [7.63, 9.954, 11.018], [9.153, 5.465, 7.005], [5.817, 5.937, 12.585], [7.088, 1.708, 12.78], [6.089, 9.77, 7.215], [7.588, 1.014, 11.4], [5.58, 8.992, 17.269], [8.081, 5.749, 9.323], [0.089, 8.8, 11.304], [1.274, 2.493, 12.17], [5.876, 3.805, 6.595], [2.072, 0.549, 14.01], [0.02, 7.195, 11.503], [6.025, 6.067, 10.969], [1.902, 3.546, 11.032], [10.291, 7.312, 8.318], [7.688, 7.738, 7.793], [4.943, 3.433, 7.906], [9.694, 0.735, 15.189], [8.811, 6.591, 8.126], [9.366, 3.856, 6.852], [3.839, 0.305, 6.551], [3.893, 8.192, 11.133], [5.399, 0.698, 6.947], [3.508, 3.254, 11.124], [9.712, 4.936, 12.57], [7.231, 5.449, 13.222], [1.286, 9.309, 12.304], [0.516, 5.884, 12.334], [8.22, 4.343, 12.52], [5.242, 8.067, 9.005], [7.594, 4.016, 11.041], [1.066, 2.6, 14.96], [3.756, 8.474, 9.576], [8.5, 3.417, 5.463], [6.584, 8.789, 8.382], [5.632, 2.366, 12.486], [1.36, 6.252, 13.639], [1.533, 9.385, 7.402], [3.312, 3.668, 7.696], [7.314, 9.8, 9.431], [6.997, 0.565, 13.903], [0.505, 9.265, 9.795], [5.182, 1.82, 8.138], [0.202, 1.647, 15.995], [8.133, 2.888, 13.224], [4.342, 3.3, 12.536], [1.046, 8.33, 8.581], [4.041, 9.813, 12.938], [8.157, 9.823, 23.003], [4.659, 0.759, 24.53], [1.232, 7.918, 16.644], [9.792, 8.282, 20.348], [4.78, 10.471, 17.398], [2.532, 6.522, 15.214], [6.307, 5.669, 19.396], [4.615, 9.514, 20.875], [8.259, 0.621, 19.448], [9.904, 5.691, 22.721], [1.152, 4.572, 23.007], [2.907, 0.435, 22.718], [2.905, 5.683, 22.712], [4.114, 5.647, 15.812], [9.907, 0.44, 22.71], [3.271, 1.499, 19.89], [2.82, 3.421, 20.299], [6.406, 7.159, 24.103], [1.154, 0.757, 24.531], [8.227, 2.884, 18.928], [4.764, 0.342, 19.442], [1.152, 3.2, 24.481], [1.181, 4.359, 20.98], [9.927, 9.831, 18.886], [4.651, 3.201, 24.485], [0.973, 4.086, 17.651], [2.904, 3.157, 22.525], [7.779, 0.692, 17.527], [6.483, 3.743, 20.14], [8.154, 6.011, 24.537], [6.609, 9.037, 16.069], [8.204, 7.151, 20.532], [1.16, 9.823, 20.921], [2.622, 9.628, 18.831], [9.905, 8.414, 22.524], [6.405, 8.412, 22.52], [6.299, 7.545, 20.373], [9.906, 7.161, 24.109], [4.656, 6.01, 24.526], [4.22, 7.063, 19.884], [9.907, 3.164, 22.523], [6.316, 1.496, 19.926], [2.907, 7.156, 24.1], [2.906, 8.409, 22.516], [9.907, 1.908, 24.105], [6.407, 0.44, 22.713], [6.407, 1.906, 24.108], [1.042, 0.533, 19.279], [8.164, 9.732, 20.868], [8.157, 0.758, 24.531], [1.156, 9.823, 23.002], [2.906, 1.906, 24.109], [9.95, 3.533, 20.31], [4.639, 4.139, 20.835], [8.155, 8.453, 24.476], [2.713, 8.258, 20.399], [4.655, 8.451, 24.474], [8.158, 3.199, 24.478], [4.655, 4.568, 23.006], [6.407, 5.687, 22.715], [8.156, 4.575, 23.008], [2.892, 4.442, 18.553], [7.989, 4.754, 16.793], [1.178, 2.599, 19.142], [1.158, 8.451, 24.475], [4.657, 9.822, 23.002], [9.592, 6.278, 15.601], [7.847, 0.093, 15.621], [1.158, 6.01, 24.532], [9.853, 1.495, 20.245], [6.401, 3.161, 22.528], [1.427, 5.383, 16.314], [9.976, 2.784, 16.907], [9.97, 7.578, 16.568], [7.594, 3.202, 17.212], [4.686, 4.834, 12.879], [2.75, 9.684, 16.629], [9.314, 7.344, 18.117], [6.248, 8.859, 18.783], [8.187, 4.329, 20.955], [4.524, 5.766, 17.943], [4.323, 7.977, 17.089], [1.22, 0.786, 17.011], [10.193, 4.843, 18.804], [7.336, 2.351, 15.75], [1.031, 7.303, 20.148]]}, "structure_after_r2SCAN": {"cell_angstrom": [10.5, 10.5, 30.0], "elements": "O O Si O Si Si Si O O O O Si O O O O O O O Si O Si O Si O Si Si O O Si O Si O O O O O Si O O Si O Si Si O O Si O O O O Si Si O O O Si O Si O O O O O O O O Si O Si Si O Hf O O Hf O Hf O O Hf O Hf O O O O O Hf Hf O O Hf O O O O Hf O O Hf O O O O O O O Hf Hf O O O O Hf O Hf O Hf Hf O O Hf Hf Hf O O Hf O O Hf O Hf O O O O Hf O Hf O O O O O Tc Tc O Y O O O Y O O O O O", "tags": "01110001101101101001010101101101101111000100010111111011000110001001110122111111122221211221121121211211112212212122222112221121222221112211212111111111111111", "positions_angstrom": [[1.367, 3.552, 9.494], [1.36, 5.207, 11.464], [6.762, 5.062, 10.012], [8.141, 9.586, 16.083], [2.68, 0.043, 7.699], [1.785, 3.06, 7.997], [7.221, 2.867, 6.382], [4.544, 4.205, 18.11], [8.974, 9.542, 11.489], [1.906, 1.447, 7.93], [6.223, 9.39, 11.737], [4.831, 8.82, 12.291], [5.672, 4.278, 9.086], [2.282, 8.94, 14.764], [5.221, 7.518, 13.169], [3.459, 10.0, 9.045], [3.088, 3.025, 13.762], [0.466, 3.497, 7.072], [2.461, 7.602, 9.024], [1.612, 2.363, 13.673], [6.526, 1.433, 5.981], [2.27, 9.836, 13.431], [8.234, 2.994, 7.735], [7.505, 10.091, 11.021], [9.153, 5.465, 7.005], [5.678, 6.08, 12.578], [6.818, 1.866, 12.745], [6.089, 9.77, 7.215], [7.435, 1.15, 11.414], [4.533, 9.845, 17.59], [8.081, 5.749, 9.323], [-0.031, 8.926, 11.297], [1.075, 2.655, 12.15], [5.876, 3.805, 6.595], [1.831, 0.782, 14.045], [-0.185, 7.328, 11.496], [5.93, 6.119, 10.954], [1.746, 3.706, 11.05], [10.291, 7.312, 8.318], [7.688, 7.738, 7.793], [4.943, 3.433, 7.906], [8.828, 1.534, 15.558], [8.811, 6.591, 8.126], [9.366, 3.856, 6.852], [3.839, 0.305, 6.551], [3.822, 8.257, 11.142], [5.399, 0.698, 6.947], [3.342, 3.492, 11.189], [9.504, 4.988, 12.514], [7.07, 5.563, 13.225], [1.118, 9.453, 12.346], [0.242, 5.996, 12.317], [8.014, 4.42, 12.555], [5.242, 8.067, 9.005], [7.467, 4.058, 11.062], [0.634, 2.804, 14.861], [3.756, 8.474, 9.576], [8.5, 3.417, 5.463], [6.584, 8.789, 8.382], [5.39, 2.556, 12.418], [0.848, 6.4, 13.752], [1.533, 9.385, 7.402], [3.312, 3.668, 7.696], [7.314, 9.8, 9.431], [6.574, 0.783, 13.902], [0.505, 9.265, 9.795], [5.182, 1.82, 8.138], [-0.431, 2.403, 16.065], [7.859, 3.0, 13.303], [4.129, 3.519, 12.613], [1.046, 8.33, 8.581], [3.824, 9.92, 12.95], [6.89, 10.626, 23.266], [3.392, 1.562, 24.793], [0.161, 8.919, 16.135], [8.619, 9.118, 20.596], [3.666, 11.28, 17.647], [1.393, 7.18, 15.423], [5.098, 6.449, 19.704], [3.354, 10.337, 21.158], [7.036, 1.406, 19.71], [8.637, 6.494, 22.984], [-0.115, 5.375, 23.27], [1.64, 1.238, 22.981], [1.638, 6.486, 22.975], [2.742, 6.242, 16.286], [8.64, 1.243, 22.973], [1.953, 2.252, 20.123], [1.553, 4.183, 20.596], [5.14, 7.962, 24.366], [-0.112, 1.56, 24.794], [6.861, 3.654, 19.148], [3.474, 1.11, 19.687], [-0.115, 4.002, 24.744], [-0.096, 5.136, 21.232], [8.674, 10.621, 19.105], [3.384, 4.004, 24.748], [-0.184, 5.055, 17.97], [1.637, 3.96, 22.788], [6.87, 1.776, 17.669], [5.248, 4.534, 20.394], [6.887, 6.814, 24.8], [5.627, 9.949, 16.462], [7.017, 7.998, 20.668], [-0.074, 10.634, 21.13], [1.458, 10.359, 19.024], [8.638, 9.217, 22.787], [5.138, 9.215, 22.783], [5.117, 8.404, 20.692], [8.639, 7.964, 24.372], [3.389, 6.812, 24.789], [3.049, 7.919, 20.19], [8.64, 3.967, 22.786], [5.035, 2.25, 20.12], [1.64, 7.959, 24.362], [1.639, 9.211, 22.779], [8.64, 2.71, 24.368], [5.14, 1.243, 22.976], [5.14, 2.708, 24.371], [-0.122, 1.324, 19.426], [6.928, 10.54, 21.149], [6.89, 1.56, 24.794], [-0.111, 10.625, 23.265], [1.639, 2.709, 24.372], [8.685, 4.3, 20.547], [3.378, 4.899, 21.088], [6.888, 9.256, 24.739], [1.496, 9.082, 20.667], [3.388, 9.254, 24.737], [6.891, 4.002, 24.741], [3.388, 5.371, 23.269], [5.14, 6.49, 22.978], [6.889, 5.377, 23.271], [1.647, 5.326, 18.922], [6.888, 4.953, 16.844], [-0.088, 3.408, 19.368], [-0.109, 9.254, 24.738], [3.39, 10.625, 23.265], [8.226, 7.015, 15.527], [6.998, 0.794, 15.791], [-0.109, 6.813, 24.795], [8.603, 2.262, 20.468], [5.134, 3.964, 22.79], [-0.04, 6.639, 16.764], [9.588, 3.788, 16.694], [8.988, 8.123, 16.546], [6.054, 3.615, 17.39], [4.521, 5.034, 12.972], [1.749, 10.346, 16.726], [8.56, 8.003, 18.187], [5.133, 9.807, 19.137], [6.928, 5.097, 21.226], [3.334, 6.591, 18.335], [3.359, 8.741, 17.421], [0.344, 1.512, 17.251], [8.824, 5.544, 19.024], [5.729, 2.776, 15.886], [-0.169, 8.094, 20.44]]}, "run_times": ["melt and quench of 2 cells with the learned potential PET-MAD, 64 runs (158 atoms): 2,080 to 5,128 s each on 4 vCPUs (AMD EPYC, Intel Xeon).", "r²SCAN relaxation, 128 runs (158 atoms): 125 to 677 s each on 16 vCPUs (AMD EPYC, Intel Xeon).", "HSE06 single point, 3 runs (158 atoms): 720 to 1,061 s each on 16 vCPUs (AMD EPYC)."]}